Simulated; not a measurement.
{"formula": "CaPd3O6", "space_group": "Cmmm", "property": "spin–orbit splittings at the band edges", "method": {"name": "r²SCAN with spin–orbit coupling", "program": "dft", "known_error": "In our tests on 11 semiconductors with no atom heavier than tellurium, r²SCAN's split-off energies were typically 5% under the measured ones (in Carrier and Wei, arXiv:cond-mat/0403409), while its gaps are usually too narrow, and its spin splittings have had only one test against measurement (Sakano et al., arXiv:1205.3005)."}, "notes": ["The bands, and so the gap, were made self-consistent with spin–orbit coupling, with no atom moved.", "The crystal has an inversion, which with time reversal keeps every level twofold, so no band's spins are split.", "Coordinates of k are in the reciprocal axes of the conventional cell."], "caution": "The crystal's structure or ground state is in some doubt; see the notes after the results.", "values": {"r²SCAN_gap_without_the_coupling_eV": 0.28, "r²SCAN_gap_with_the_coupling_eV": 0.27, "valence_top_at": "zone-boundary point k = (0.5, 0.5, 0.5)", "conduction_bottom_at": "near k = (0, 0.75, 0.5)", "valence_spin_splitting_meV": 0, "valence_spin_splitting_coefficient_α_eV_Å": 0, "conduction_spin_splitting_meV": 0, "conduction_spin_splitting_coefficient_α_eV_Å": 0}, "structure": {"cell": {"a": 7.213, "b": 10.159, "c": 3.174}, "sites": [["Ca", "2a", 0, 0, 0], ["Pd", "2b", 0.5, 0, 0], ["Pd", "4f", 0.25, 0.25, 0.5], ["O", "4j", 0, 0.1653, 0.5], ["O", "8p", 0.2052, 0.3711, 0]], "relaxed_in": "r²SCAN", "starting_structure": "a calculated one from the Open Quantum Materials Database"}, "ground_state": {"method": "r²SCAN", "program": "dft", "energy_above_hull_meV_per_atom": 0, "magnetic_order": "none"}, "notes_on_the_results": {"notes": ["Without the coupling, neither edge is a threefold level that lies clear of the other bands, so no split-off energy is given.", "The remaining notes are on the crystal's structure and ground state.", "In r²SCAN, a gap as narrow as this crystal's is often half the real one, or less."]}, "run_times": {"this_property": ["r²SCAN+SOC single point with band energies (10 atoms, 144 k-points, with a search for the band edges over many further k-points): 12 s on 16 vCPUs (AMD EPYC)."]}}